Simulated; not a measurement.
{"formula": "NiSi", "space_group": "Pnma", "property": "the elastic constants, and the bulk, shear and Young's moduli", "method": {"name": "small strains, starting from the crystal as relaxed in AM05", "program": "VASP 6.6.1", "run_in": "AM05", "as_run": ["VASP strained the relaxed crystal, in AM05."], "in_general": "The cell is strained slightly along each independent direction, its atoms are relaxed, and the elastic constants are read from the stresses, in the ground state's own method and magnetic order. The moduli are Hill's means for a dense polycrystal at 0 K. They say how a perfect crystal gives at first, and nothing of when it yields or breaks. Our DFT code, VASP or ABINIT gives the forces and stresses, and our own scripts fit the constants to them. Outside our DFT code they also relax the atoms, and they correct VASP's stress for its cutoff."}, "notes": ["VASP strained the relaxed crystal, in AM05."], "caution": "Some of these results are doubtful; see the notes after them.", "values": {"bulk_modulus_in_GPa": 187, "shear_modulus_in_GPa": 85, "Young's_modulus_in_GPa": 221}, "structure": {"cell": {"a": 5.107, "b": 3.342, "c": 5.506}, "sites": [["Ni", "4c", 0.01, 0.25, 0.1862], ["Si", "4c", 0.1778, 0.25, 0.5864]], "relaxed_in": "AM05", "starting_structure": "a measured one from the Crystallography Open Database"}, "notes_on_the_results": {"notes": ["Elastic constants in GPa (atoms relaxed under strains of about 2%, x along a and y in the plane of a and b): C₁₁ = 295, C₁₂ = 188, C₁₃ = 101, C₂₂ = 244, C₂₃ = 170, C₃₃ = 250, C₄₄ = 122, C₅₅ = 142, C₆₆ = 146.", "A polycrystal, by Hill's mean: bulk modulus 187 GPa, shear modulus 84.8 GPa, Young's modulus 221 GPa, Poisson's ratio 0.30. The crystal is so anisotropic that the mean is only a rough guide, since Reuss's and Voigt's bounds put the shear modulus between 65.8 and 104 GPa."]}, "run_times": {"this_calculation": ["The learned potential PET-OMat, finite-difference Hessian to precondition DFT's relaxation, 6 runs (8 atoms): 9 s each on 4 vCPUs (Intel Xeon), summing to 54 s.", "VASP, AM05 relaxation in a fixed cell for the elastic constants, 6 runs (8 atoms, 3,120 k-points, 3 steps): 22 to 37 min each on 16 vCPUs, summing to 2.7 h.", "Together these used 43 vCPU-hours."]}}